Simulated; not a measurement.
{"formula": "Ca3(BO3)2", "space_group": "R-3c", "property": "electronic permittivity and Born charges", "method": {"name": "HSE06 perturbation theory, with the ions held, on the structure from r²SCAN", "program": "dft", "known_error": "In our tests of HSE06 on 19 crystals without moments, the electronic permittivity was typically 2% from the measured one, and at worst 35% too low."}, "notes": ["The indices and the reflectance, at normal incidence, hold well below the gap and above the vibrations, and the polarisability is by Clausius and Mossotti's relation. A single permittivity is a mean over directions, and the single index and the reflectance follow from the mean electronic permittivity. The principal indices are listed lowest first, and the birefringence is their spread.", "Tensors have x along a and y in the plane of a and b, and a Born tensor is that of the atom at its site's listed position, with a row for each direction of the field.", "The structure's stability wasn't tested in HSE06.", "The remaining notes are on the crystal's structure and ground state.", "The gap in r²SCAN is typically 20 to 30% too narrow, by our tests."], "caution": "The crystal's structure or ground state is in some doubt; see the notes after the results.", "values": {"electronic_permittivity": 2.9, "refractive_index": 1.7, "principal_refractive_indices": [1.63, 1.737, 1.737], "birefringence": 0.108, "reflectance_below_the_gap": 0.068, "electronic_polarisability_Å3_per_formula_unit": 11.7, "electronic_permittivity_tensor": [[3.02, 0, 0], [0, 3.02, 0], [0, 0, 2.66]], "born_charges_e": [{"site": "Ca", "mean": 2.4, "tensor": [[2.46, 0, 0], [0, 2.55, 0.08], [0, 0.03, 2.17]]}, {"site": "B", "mean": 2.0, "tensor": [[2.61, 0.02, 0], [-0.02, 2.61, 0], [0, 0, 0.77]]}, {"site": "O", "mean": -1.87, "tensor": [[-1.93, 0.34, -0.07], [0.32, -2.33, 0.1], [-0.06, 0.1, -1.35]]}]}, "structure": {"cell": {"a": 8.624, "c": 11.773}, "sites": [["Ca", "18e", 0.3586, 0, 0.25], ["B", "12c", 0, 0, 0.1174], ["O", "36f", 0.0129, 0.1663, 0.385]], "relaxed_in": "r²SCAN", "starting_structure": "a measured one from the Crystallography Open Database"}, "ground_state": {"method": "r²SCAN", "program": "dft", "energy_above_hull_meV_per_atom": 0, "magnetic_order": "none"}, "notes_on_the_results": {"notes": ["The remaining notes are on the crystal's structure and ground state.", "Learned potentials relaxed some other structures of this formula and put them higher, and DFT didn't calculate them, so one may still be lower."]}, "run_times": {"this_property": ["HSE06 single point (22 atoms, 3×3×3 k-mesh): 14 s on 16 vCPUs (AMD EPYC).", "HSE06 DFPT permittivity and Born charges with their ground state (22 atoms, 3×3×3 k-mesh): 2.8 min on 16 vCPUs (AMD EPYC).", "Together these used 48 vCPU-minutes."]}}